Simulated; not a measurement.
{"material": "amorphous Nb₅₅Si₄₅ oxide", "family": "optical oxide films and glasses", "design": {"base": "Nb", "second": "Si", "second_percent": 45, "third": null, "third_percent": 0, "fourth": null, "fourth_percent": 0}, "nominal_atomic_percent": {"Nb": 16.79, "O": 69.47, "Si": 13.74}, "method": "One cell of this glass, which learned potentials quenched from the melt and DFT then relaxed. One cell's values scatter about the glass's. Springs kept the hot anions from pairing. So fast a quench leaves more disorder than a real glass has, and the composition may really crystallise or unmix. VASP then calculated the cells in r²SCAN+rVV10 at one k-point, without spin. A cell counts as relaxed if no force is over 0.15 eV/Å. A learned potential proposes how the ions follow a strain or a field, and directions in which it slides are pinned. That can leave one cell's modulus a fifth too high. The moduli are Voigt's averages, an upper bound. Neighbours are counted within 1.32 times the cation's usual distance to its three nearest anions, and their means are over the cations. The mean bond length averages each kind of bond's median. The formation energy is from the elements' crystals and molecules, whose runs had their own cutoff and k-meshes, with no correction. The electrons' responses are plain r²SCAN's. The spectrum is of independent electrons on a finer mesh, with the empty bands raised by HSE06's shift. Tauc's line is fitted where α is 30,000 to 200,000 per cm, and no gap is given where it ends well below the cells' lowest transitions. The index is at 633 nm, from ε∞ in a finite field, with that spectrum's dispersion.", "check_against_measurements": {"summary": "Against measurements on dense films and bulk glasses of oxides and oxynitrides, this method's mean error, and its root-mean-square error in a change, were: density 1% low and 5% (45 cases); Young's modulus 18% low and 21% (29 cases); index 1% high and 3% (34 cases); dielectric constant κ 3% low and 37% (76 cases); Tauc gap 13% low and 23% (31 cases, and 1 with no value). Over amorphous materials of all sorts, they were 1% high and 2% for 50 bond lengths, and 1% high and 13% for 53 coordination numbers. No formation energy or thermal conductivity was compared.", "properties": {"density": {"bar": "met", "least_change_taken_as_resolved": "12%"}, "Young's modulus": {"bar": "missed, with an error in a change of 21% (23% among films), against a bar of 11% and 64% for predicting no change", "least_change_taken_as_resolved": "26%"}, "refractive index": {"bar": "missed, with an error in a change of 4.1% among films, against a bar of 3.5% and 19% for predicting no change", "least_change_taken_as_resolved": "7%"}, "dielectric constant κ": {"bar": "missed, with an error in a change of 37% (45% among films), against a bar of 15% and 90% for predicting no change", "least_change_taken_as_resolved": "57%"}, "Tauc gap": {"bar": "missed, with an error in a change of 23%, against a bar of 9% and 39% for predicting no change", "least_change_taken_as_resolved": "26%"}, "mean bond length": {"bar": "missed, with an error in a change of 2.7% among films, against a bar of 2% and 22% for predicting no change", "least_change_taken_as_resolved": "4%"}, "mean coordination number": {"bar": "missed, with an error in a change of 13% (15% among films), against a bar of 10% and 69% for predicting no change", "least_change_taken_as_resolved": "17%"}}}, "atoms_in_the_cell": {"Nb": 18, "O": 71, "Si": 13}, "density_g_per_cm3": 3.71, "youngs_modulus_gpa": 73.93, "mean_coordination": 4.871, "mean_bond_length_angstrom": 1.83, "formation_energy_ev_per_atom": -2.878, "bulk_modulus_gpa": 59.711, "shear_modulus_gpa": 28.574, "failures": [], "structure_from_the_learned_potential": {"cubic_cell_side_angstrom": 11.267, "positions_angstrom": {"Nb": [[0.889, 1.962, 6.135], [2.215, 9.061, 8.924], [9.494, 10.12, 1.404], [5.896, 0.332, 2.222], [5.427, 0.175, 10.092], [0.756, 3.778, 3.068], [6.978, 7.82, 5.865], [0.16, 5.277, 6.416], [2.067, 0.927, 9.242], [3.26, 4.448, 8.391], [5.903, 8.391, 8.753], [9.097, 2.001, 2.015], [1.885, 8.842, 1.272], [5.431, 3.383, 11.182], [0.972, 1.096, 1.496], [7.904, 4.269, 5.307], [4.72, 7.294, 3.007], [4.551, 2.35, 5.107]], "O": [[5.813, 7.719, 1.442], [5.63, 7.375, 7.211], [3.808, 3.652, 0.804], [11.127, 9.254, 4.866], [10.371, 1.235, 6.352], [6.264, 3.447, 5.117], [7.871, 0.379, 6.841], [1.768, 10.706, 1.888], [10.992, 2.746, 1.718], [10.668, 5.0, 2.837], [10.05, 4.713, 5.468], [5.636, 9.965, 2.743], [6.155, 2.395, 1.198], [8.692, 2.666, 3.578], [0.881, 3.498, 7.116], [4.62, 5.624, 2.207], [3.597, 11.119, 9.241], [9.609, 7.525, 9.42], [3.162, 8.313, 2.599], [2.465, 5.842, 7.07], [8.057, 9.042, 0.682], [5.146, 1.237, 3.673], [6.388, 9.709, 5.813], [10.535, 5.48, 8.071], [5.352, 0.99, 6.322], [1.589, 4.834, 4.906], [6.164, 7.51, 4.223], [8.78, 5.962, 1.22], [2.816, 2.654, 8.816], [0.272, 7.106, 6.058], [8.647, 3.327, 0.723], [7.288, 0.494, 10.199], [4.822, 4.592, 9.179], [11.091, 5.695, 10.616], [0.343, 2.494, 4.396], [7.479, 5.842, 6.165], [8.167, 5.311, 3.66], [10.494, 0.452, 2.289], [3.774, 6.391, 4.605], [9.11, 9.74, 3.216], [2.771, 9.183, 11.063], [4.018, 8.406, 8.867], [1.334, 1.438, 10.935], [9.633, 0.398, 0.014], [11.046, 9.199, 1.11], [1.582, 6.999, 0.692], [9.31, 1.417, 8.751], [1.372, 0.729, 7.547], [7.784, 8.445, 7.805], [2.299, 5.267, 9.847], [8.712, 5.069, 9.969], [2.111, 4.825, 2.286], [5.808, 9.519, 10.639], [8.436, 2.992, 6.702], [10.395, 9.068, 7.399], [9.962, 7.347, 3.201], [6.704, 7.387, 10.17], [3.982, 3.554, 3.649], [2.759, 1.788, 5.487], [6.608, 4.837, 0.105], [2.038, 2.192, 2.438], [5.27, 2.036, 9.822], [1.26, 7.562, 9.422], [4.81, 0.273, 0.592], [9.072, 10.073, 9.36], [1.122, 10.428, 9.518], [3.886, 4.081, 6.3], [8.76, 8.174, 5.332], [1.696, 9.103, 7.054], [7.846, 0.439, 1.976], [5.928, 10.417, 8.232]], "Si": [[9.774, 8.629, 4.17], [3.038, 5.336, 5.579], [8.985, 1.536, 7.131], [3.645, 4.322, 2.285], [9.241, 8.765, 8.462], [9.957, 5.953, 9.494], [0.287, 8.691, 6.346], [9.335, 5.926, 2.753], [1.295, 6.327, 10.529], [8.219, 4.81, 0.219], [6.367, 11.05, 6.725], [6.631, 8.38, 0.239], [8.864, 0.321, 9.855]]}}, "structure_relaxed_by_dft": {"cubic_cell_side_angstrom": 11.241, "positions_angstrom": {"Nb": [[0.893, 1.922, 6.083], [2.217, 9.077, 8.934], [9.475, 10.119, 1.413], [5.884, 0.356, 2.177], [5.392, 0.152, 10.039], [0.757, 3.838, 3.087], [6.976, 7.751, 5.839], [0.169, 5.254, 6.412], [2.012, 0.91, 9.241], [3.234, 4.414, 8.37], [5.889, 8.339, 8.719], [9.09, 2.032, 2.1], [1.887, 8.848, 1.313], [5.38, 3.387, 11.088], [0.973, 1.134, 1.522], [7.911, 4.222, 5.268], [4.727, 7.256, 2.989], [4.551, 2.33, 5.083]], "O": [[5.801, 7.703, 1.43], [5.6, 7.329, 7.18], [3.777, 3.63, 0.782], [11.123, 9.247, 4.868], [10.347, 1.186, 6.301], [6.25, 3.413, 5.096], [7.852, 0.341, 6.819], [1.761, 10.716, 1.918], [10.965, 2.771, 1.737], [10.646, 5.054, 2.792], [10.034, 4.692, 5.444], [5.685, 9.96, 2.72], [6.124, 2.377, 1.11], [8.682, 2.699, 3.681], [0.911, 3.461, 7.068], [4.639, 5.588, 2.187], [3.541, 11.055, 9.209], [9.583, 7.474, 9.406], [3.19, 8.311, 2.617], [2.435, 5.802, 7.039], [8.059, 9.017, 0.696], [5.079, 1.244, 3.613], [6.365, 9.642, 5.789], [10.537, 5.432, 8.07], [5.342, 0.958, 6.276], [1.59, 4.823, 4.866], [6.197, 7.466, 4.174], [8.723, 6.014, 1.195], [2.77, 2.648, 8.831], [0.278, 7.088, 6.057], [8.604, 3.369, 0.845], [7.253, 0.513, 10.155], [4.822, 4.545, 9.127], [11.091, 5.675, 10.613], [0.327, 2.503, 4.365], [7.48, 5.809, 6.138], [8.146, 5.303, 3.631], [10.474, 0.485, 2.312], [3.794, 6.361, 4.596], [9.094, 9.79, 3.242], [2.738, 9.208, 11.053], [4.011, 8.376, 8.886], [1.311, 1.467, 10.935], [9.601, 0.396, 0.024], [11.033, 9.199, 1.148], [1.603, 7.015, 0.707], [9.305, 1.383, 8.718], [1.372, 0.725, 7.527], [7.764, 8.404, 7.786], [2.321, 5.273, 9.832], [8.718, 4.995, 9.964], [2.11, 4.854, 2.263], [5.841, 9.498, 10.605], [8.433, 2.959, 6.673], [10.376, 9.043, 7.403], [9.911, 7.383, 3.181], [6.7, 7.347, 10.147], [3.959, 3.563, 3.644], [2.748, 1.757, 5.446], [6.571, 4.824, 0.083], [2.04, 2.254, 2.448], [5.209, 2.002, 9.752], [1.268, 7.567, 9.417], [4.776, 0.243, 0.567], [9.028, 10.026, 9.364], [1.051, 10.424, 9.499], [3.878, 4.043, 6.28], [8.753, 8.172, 5.338], [1.705, 9.106, 7.058], [7.841, 0.493, 1.984], [5.887, 10.367, 8.197]], "Si": [[9.751, 8.653, 4.174], [3.044, 5.307, 5.555], [8.973, 1.494, 7.101], [3.636, 4.306, 2.264], [9.217, 8.725, 8.46], [9.949, 5.906, 9.493], [0.299, 8.675, 6.352], [9.299, 5.956, 2.724], [1.314, 6.331, 10.522], [8.178, 4.816, 0.237], [6.348, 10.985, 6.691], [6.641, 8.352, 0.236], [8.829, 0.31, 9.836]]}}, "run_times": ["melt and quench on the learned potential PET-MAD-S 1.6 (with VASP's single points, to correct its pressure), 6 runs (98 to 102 atoms): 6,910 to 10,457 s each on 4 vCPUs (AMD EPYC, Intel Xeon).", "r²SCAN+rVV10 relaxation in VASP, 6 runs (98 to 102 atoms): 348 to 1,900 s each on 16 vCPUs (AMD EPYC).", "r²SCAN response to a field in VASP, 4 runs (98 to 102 atoms): 1,791 to 2,999 s each on 16 vCPUs (AMD EPYC, Intel Xeon).", "r²SCAN response to a field in VASP (again, by damped steps, as the Born charges had missed their sum rule), 2 runs (98 atoms): 3,100 to 5,458 s each on 16 vCPUs (AMD EPYC).", "r²SCAN+rVV10 force constants in VASP, 4 runs (98 to 102 atoms): 551 to 763 s each on 16 vCPUs (AMD EPYC).", "r²SCAN+rVV10 elastic constants in VASP, 6 runs (98 to 102 atoms): 782 to 1,632 s each on 16 vCPUs (AMD EPYC, Intel Xeon).", "HSE06 levels in VASP, 4 runs (98 to 102 atoms): 218 to 357 s each on 16 vCPUs (AMD EPYC, Intel Xeon).", "r²SCAN optical spectrum in VASP, 4 runs (98 to 102 atoms): 729 to 1,214 s each on 16 vCPUs (AMD EPYC, Intel Xeon)."]}